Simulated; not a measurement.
{"material": "amorphous Ti₅₀Zr₃₂La₁₈ oxide", "nominal_atomic_percent": {"La": 6.19, "O": 65.64, "Ti": 17.18, "Zr": 11.0}, "how_its_cells_were_made": "The learned potential PET-MAD-S 1.6 cooled 6 melts of about 99 atoms (starting temperature 3600 to 4000 K) at 78 to 87 K/ps, with its pressure corrected to DFT's, to 45% of their starting temperature, and then to 300 K in a few ps. VASP, in r²SCAN+rVV10 without spin, then relaxed each glass's atoms and volume at 0 K. Springs kept the hot anions from pairing. So fast a quench leaves more disorder than a real glass has, and the composition may really crystallise or unmix.", "cell": "Number 1 of 6. One cell's values scatter about the glass's.", "atoms_in_the_cell": {"La": 6, "O": 65, "Ti": 17, "Zr": 11}, "structure": {"method": "A learned potential's quench, last relaxed in r²SCAN+rVV10 by our DFT code.", "cubic_cell_side_angstrom": 10.844, "positions_angstrom": {"La": [[8.79, 10.12, 10.02], [8.43, 4.14, 7.85], [5.36, 1.88, 7.89], [2.81, 5.22, 9.86], [4.54, 5.88, 6.1], [8.28, 7.69, 6.55]], "O": [[1.71, 7.36, 8.94], [9.45, 2.35, 3.64], [3.95, 9.0, 3.79], [1.51, 1.94, 2.99], [0.59, 5.87, 10.7], [3.11, 3.06, 8.59], [10.36, 7.11, 2.08], [9.13, 8.21, 4.07], [7.59, 0.8, 7.96], [1.9, 5.15, 7.3], [7.9, 1.42, 1.17], [0.85, 8.16, 3.88], [9.73, 0.27, 5.86], [6.57, 7.43, 2.39], [8.76, 5.66, 0.22], [4.08, 3.44, 10.84], [1.04, 1.22, 6.7], [1.67, 9.81, 7.57], [10.73, 7.04, 5.98], [5.91, 7.65, 5.46], [10.46, 0.65, 8.87], [1.54, 2.04, 10.68], [4.26, 6.65, 8.45], [4.11, 9.81, 6.53], [2.66, 4.28, 1.94], [3.36, 0.59, 0.78], [2.86, 7.0, 0.91], [10.43, 0.66, 0.51], [6.03, 1.02, 5.57], [0.25, 3.25, 8.45], [3.68, 0.47, 8.95], [3.46, 1.8, 6.17], [5.99, 6.28, 10.72], [4.86, 8.99, 1.35], [5.43, 3.77, 6.42], [2.52, 7.59, 6.45], [8.78, 2.59, 9.8], [1.87, 10.53, 4.81], [10.25, 3.11, 1.02], [8.84, 5.29, 5.42], [3.17, 6.69, 4.01], [4.45, 2.38, 2.86], [8.74, 5.11, 2.83], [2.86, 9.15, 10.17], [10.02, 6.14, 8.27], [8.73, 9.28, 1.57], [6.47, 3.73, 1.11], [5.62, 1.36, 10.29], [9.68, 9.18, 7.8], [8.0, 7.78, 9.44], [1.21, 9.36, 1.44], [8.29, 2.68, 6.0], [7.41, 9.76, 6.03], [6.75, 9.99, 0.17], [3.32, 4.02, 4.77], [10.53, 0.08, 2.95], [6.66, 3.69, 3.99], [10.53, 8.37, 10.36], [5.09, 5.43, 2.38], [0.82, 3.19, 5.15], [6.57, 3.51, 9.11], [6.85, 6.14, 7.75], [6.52, 10.18, 3.32], [5.29, 8.88, 9.01], [0.55, 4.99, 3.29]], "Ti": [[2.44, 8.26, 4.64], [3.28, 1.86, 10.15], [10.15, 8.9, 2.68], [6.83, 9.22, 1.88], [10.77, 10.5, 7.42], [10.57, 2.24, 9.89], [0.94, 6.66, 7.38], [6.98, 2.57, 10.63], [6.1, 7.08, 9.15], [9.46, 1.59, 1.89], [1.55, 8.1, 0.11], [1.97, 3.75, 3.55], [7.88, 0.7, 6.25], [4.48, 3.76, 1.76], [8.36, 3.76, 4.43], [2.64, 0.13, 6.35], [9.59, 6.9, 9.88]], "Zr": [[5.62, 9.57, 5.03], [0.25, 1.27, 4.63], [1.81, 3.11, 6.98], [7.09, 5.63, 1.58], [10.47, 5.1, 1.4], [4.79, 10.2, 10.59], [5.03, 2.67, 4.78], [1.45, 0.55, 1.46], [10.17, 6.44, 4.13], [3.33, 8.6, 8.22], [4.26, 7.33, 2.37]]}}, "density": {"method": "The volume that VASP's r²SCAN+rVV10 gave after the learned potential's quench.", "known_error": "It was 4% from the measured density (root mean square) in 45 oxide glasses and dense films.", "g_per_cm3": 4.81}, "thermal_conductivity": {"method": "Calculated by the harmonic theory of Allen and Feldman, in r²SCAN+rVV10 without spin, by our plane-wave PAW DFT code. That relaxed the cell's atoms again at its volume, to 0.003 eV/Å, and found its force constants by perturbation theory, at 500 eV and Γ. They were interpolated to 4×4×4 wavevectors, with the long-ranged forces of the Born charges. A mode's diffusivity sums its couplings to the others by the heat flux, and we gave that sum's delta function a Gaussian's standard deviation of 1.1 meV, which is four spacings of the lower half of the modes. The modes have Bose–Einstein statistics, and the structure is frozen at every temperature. Anharmonicity, the long free paths of sound waves, any electrons' heat and a film's interfaces are left out.", "known_error": "It usually reads low, and it failed its check on films. For about 55 bulk oxide glasses at room temperature, it gave a median 0.8 of the measured value, and 0.65 to 1.1 for eight in ten. About a quarter of those were measured as diffusivities, which we multiplied by our own heat capacities. For 19 oxide and nitride films the median was 0.8 too, but that range was 0.5 to 1.6, and it predicted the changes between one laboratory's films no better than assuming none. In–Zn and In–Ga–Zn oxides read 0.45 to 0.75, and no oxide of Hf or Zr could be checked. Other temperatures are nearly unchecked, and the cold values can be much lower still, as Si₃N₄'s was at 100 K.", "at_300_k_w_per_m_k": 0.94, "along_x_y_and_z_at_300_k_w_per_m_k": [0.974, 0.899, 0.947], "by_temperature_w_per_m_k": {"100 K": 0.437, "150 K": 0.628, "200 K": 0.768, "250 K": 0.868, "300 K": 0.94, "400 K": 1.03, "500 K": 1.08, "600 K": 1.11}}, "dielectric_response": {"method": "Perturbation theory in r²SCAN+rVV10 by our DFT code, on a shifted 2×2×2 mesh, with the ions' part from the harmonic modes at Γ. One soft mode can dominate that part in a cell.", "known_error": "These weren't themselves checked against measurements. In 356 oxide cells both constants were a median 2% above those of a method in VASP, whose static constant erred by about 25% against measured oxides. That one was 1.6 to 1.8 times too high for five of nine films with much La or Zr, and only 0.4 to 0.6 of the four highest measured constants, those of Nb₂O₅, SrTa₂O₆, LaLuO₃ and a bismuth borate.", "electronic_dielectric_constant": 4.73, "static_dielectric_constant": 23.7, "mean_born_charges_e": {"La": 4.34, "O": -2.55, "Ti": 4.76, "Zr": 5.32}}, "run_times": ["r²SCAN+rVV10 relaxation, perturbation theory with a field and Allen–Feldman sums in our DFT code (99 atoms): 573 s on 16 vCPUs (AMD EPYC)."]}